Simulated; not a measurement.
{"property": "core-level binding energies and their shifts (XPS)", "surface": "bare C54-TiSi₂(001)", "species": "InCl3 (indium trichloride), after a reaction on the surface. It is split into In (bonded to the surface's Si) and 3 × Cl (bonded to the surface's Ti). Within the adsorbate 3 In–Cl bonds opened.", "structure_from": "r²SCAN+rVV10 in our DFT code relaxed it, after a search with a learned potential. That search was for the whole adsorbate and met this product on the way, so other products may lie lower, and the barrier to it wasn't calculated. In that functional it lies at -5.07 eV from the clean slab and the free adsorbate.", "series": ["Core levels of the products of the adsorption of the compounds MCl3 on bare C54-TiSi₂(001), changing the central atom M", "Core levels of the products of the adsorption of InCl3 on bare silicides and aluminides, changing the compound"], "slab": "The slab was cut from the bulk crystal, with 4 atomic layers. The lowest 2 are held at the bulk's places. Here its cell has 32 Ti, 64 Si, In and 3 Cl in all, on 1.57 nm², which makes 0.64 of the added species per nm². This four-layer slab takes a slight (2×1) distortion, which is calculated and not a measured one. The clean face is metastable, as a rearranged form of a slab of 96 atoms lies about 1.1 eV lower in r²SCAN+rVV10.", "definition": "A binding energy is the energy that takes one electron out of that atom's core shell, with the other electrons relaxed and the nuclei held, as in the main line of an X-ray photoelectron spectrum (XPS). It counts from the Fermi level. For a shift from a gas, the clean face's work function is added. A shift is this line less the other, so that a positive one is a higher binding energy. Its initial-state part is the change in the depth of the shell's Kohn–Sham level without a hole, and its final-state part is the rest, which is negative where the hole is better screened. Satellites, multiplets and vibrations are left out.", "method": "Plane-wave PAW DFT in VASP 6.6.1, in r²SCAN, RPBE and PBEsol, all on that one structure, with a cutoff of 450 eV, real-space projectors, Gaussian smearing of 0.15 eV, a Γ-centred 3×3 mesh, and the Coulomb kernel cut off across the vacuum. The PAW files are Ti_sv, Si_GW, In_d and Cl_GW. Each energy is the difference of two self-consistent total energies, with and without the hole (ΔSCF). The hole is spherical and has no spin, and the rest of the core is frozen. The runs have no spin. The electron goes to the Fermi level. Our own classical correction, for a charge and its mirror image with the calculated dipole, takes out the repulsion of the hole's periodic images. Charges are Bader's, from critic2, and count the hole's own. They're only a rough guide to a shift, since a hole makes its atom's basin swell, and the border between two atoms of one element moves easily. So a species' gain of Bader electrons overstates what the hole draws from the slab, most of all where its atom is bonded to the surface. A bond here is a distance within about 0.4 Å of the sum of two covalent radii.", "scale": "The calculation gives only differences, so each functional is made to match one measured line of each element, which no shift depends on: In 3d5/2 at 443.9 eV from the Fermi level in indium (as given by the X-Ray Data Booklet); Cl 2p3/2 at 207.39 eV in HCl gas (as given by Beach, 1985); Ti 2p3/2 at 453.8 eV from the Fermi level in titanium (as given by the X-Ray Data Booklet); Si 2p3/2 at 107.1 eV in SiH4 gas (our estimate from the 107.3 eV that Ozaki et al., 2016 give for Si 2p, which we take for the doublet's centre).", "known_errors": "Our lab check was on faces of metals, clean and with atoms or small molecules. r²SCAN missed 19 measured shifts of the substrate's own top atoms by 0.07 eV on average, or 20% of their mean size (RPBE by 0.06 eV and PBEsol by 0.06 eV), and by 0.1 at most, and had the right sign in 15 of the 15 of 0.2 eV or more. It missed 34 binding energies by 0.20 eV on average, or 0.05% (RPBE by 0.26 eV and PBEsol by 0.27 eV), and by 0.7 at most. In a change of those from one species or surface to another it missed by 0.29 eV, or 23% of the changes' mean size. That met our own marks. It had no case like this one, with such a species on this sort of substrate, so these values' errors may be larger. The scale of In and Ti is set in a metallic crystal, and carries over to other materials less well. On such scales r²SCAN's binding energies of gases were off from measurements by -0.1 to +0.1 eV for Sn, -1.2 to -0.3 eV for Ti, -1.1 to -0.3 eV for Cr, +0.3 to +0.4 eV for Fe and +0.2 to +0.9 eV for Co (at most 0.3%), and no other element was tested. A distance between such a line and another element's has that error too, and shifts between like compounds should be surer. On the molecules by which we chose the PAW files, r²SCAN's shifts differed on average from those of all-electron PySCF, whose whole core relaxes, by 0.04 eV for In (2%; 3 molecules; 0.08 eV in the final-state part alone), 0.09 eV for Cl (3%; 7 molecules; 0.03 eV in the final-state part alone), 0.09 eV for Ti (3%; 3 molecules; 0.10 eV in the final-state part alone) and 0.18 eV for Si (7%; 6 molecules; 0.11 eV in the final-state part alone). In tests on Al, Cu or Ru, a line moved by 0.02 eV on average and 0.07 at most with the holes twice as far apart, at the same coverage (6 holes, in PBEsol); by 0.01 eV on average and 0.02 at most with a finer k-mesh (6 holes, in PBEsol); by 0.04 eV on average and 0.14 at most with a cutoff of 600 eV and exact projectors (6 holes, in r²SCAN). At the top of a tall species the holes' distance moved one by 0.11 eV. No thicker slab of a metal was tested. No shift of a surface species from a free molecule was checked against measurements, and such a one also has the error of the face's vacuum level. The lines are for this coverage, and include the field of the species in the other cells. In three PBEsol tests outside metals, a quarter of the coverage moved a line by 0.14 to 0.37 eV, or 14 to 27% of the species' change to the vacuum level. A line also depends on its structure: bonds 0.02 Å shorter moved one molecule's Hf 4f by 0.22 eV.", "substrate": {"about": "Its own lines are of a hole in a supercell of 108 atoms of the bulk crystal, at the slab's calculated lattice. The scales' crystals have lattices of their own, so even a pure metal's line can differ a little from the one that sets its scale.", "binding_energy_eV": {"Ti 2p3/2": {"r²SCAN": 453.35, "RPBE": 453.39, "PBEsol": 453.36}, "Si 2p3/2": {"r²SCAN": 98.97, "RPBE": 99.08, "PBEsol": 99.16}}, "clean_face's_work_function_eV": {"r²SCAN": 3.76, "RPBE": 3.66, "PBEsol": 3.84}, "work_function_with_the_species_in_r²SCAN_eV": 4.33}, "lines": [{"line": "In 3d5/2", "atom": "In1", "which_is": "In, bonded to Si of the surface", "atoms_like_it_with_itself": 1, "bond_lengths_ang": {"surface Si": [2.91]}, "height_over_the_clean_face's_outermost_heavy_atom_ang": 2.9, "binding_energy_eV": {"r²SCAN": 444.53, "RPBE": 444.5, "PBEsol": 444.53}, "shifts": [{"from": "free InCl3's In bonded to 3 Cl", "eV": {"r²SCAN": -5.0, "RPBE": -4.89, "PBEsol": -4.78}, "initial-state_part_in_r²SCAN_eV": -2.41, "final-state_part_in_r²SCAN_eV": -2.59}], "in_r²SCAN": {"bader_charge_without_and_with_the_hole_e": [0.67, 0.89], "species'_gain_of_bader_electrons_with_the_hole": 0.79, "correction_for_the_hole's_images_already_included_eV": -0.01}}, {"line": "Cl 2p3/2", "atom": "Cl2", "which_is": "Cl, bonded to Ti of the surface", "atoms_like_it_with_itself": 3, "bond_lengths_ang": {"surface Ti": [2.33]}, "height_over_the_clean_face's_outermost_heavy_atom_ang": 2.4, "binding_energy_eV": {"r²SCAN": 198.33, "RPBE": 198.36, "PBEsol": 198.41}, "shifts": [{"from": "free InCl3's Cl bonded to In", "eV": {"r²SCAN": -3.83, "RPBE": -3.82, "PBEsol": -3.7}, "initial-state_part_in_r²SCAN_eV": -1.31, "final-state_part_in_r²SCAN_eV": -2.52}], "in_r²SCAN": {"bader_charge_without_and_with_the_hole_e": [-0.69, -0.05], "species'_gain_of_bader_electrons_with_the_hole": 0.46, "range_of_the_like_atoms'_initial-state_shifts_from_this_one_eV": [-0.04, 0.01], "correction_for_the_hole's_images_already_included_eV": -0.01}}, {"line": "Ti 2p3/2", "atom": "Ti3", "which_is": "surface Ti bonded to 8 Si, and to Cl of the species", "atoms_like_it_with_itself": 3, "bond_lengths_ang": {"Si": "2.63 to 2.90", "species Cl": [2.33]}, "height_over_the_clean_face's_outermost_heavy_atom_ang": 0.1, "binding_energy_eV": {"r²SCAN": 454.24, "RPBE": 454.2, "PBEsol": 454.17}, "shifts": [{"from": "the substrate's own line", "eV": {"r²SCAN": 0.88, "RPBE": 0.81, "PBEsol": 0.81}, "initial-state_part_in_r²SCAN_eV": 1.18, "final-state_part_in_r²SCAN_eV": -0.3}], "in_r²SCAN": {"bader_charge_without_and_with_the_hole_e": [1.37, 0.97], "correction_for_the_hole's_images_already_included_eV": 0.0}}, {"line": "Si 2p3/2", "atom": "Si4", "which_is": "surface Si bonded to Si and 4 Ti, and to In of the species", "atoms_like_it_with_itself": 1, "bond_lengths_ang": {"Si": [2.54], "Ti": [2.56, 2.72, 2.76, 2.8], "species In": [2.91]}, "height_over_the_clean_face's_outermost_heavy_atom_ang": 0.0, "binding_energy_eV": {"r²SCAN": 99.09, "RPBE": 99.2, "PBEsol": 99.32}, "shifts": [{"from": "the substrate's own line", "eV": {"r²SCAN": 0.11, "RPBE": 0.12, "PBEsol": 0.16}, "initial-state_part_in_r²SCAN_eV": 0.3, "final-state_part_in_r²SCAN_eV": -0.19}], "in_r²SCAN": {"bader_charge_without_and_with_the_hole_e": [-0.64, -1.09], "correction_for_the_hole's_images_already_included_eV": 0.0}}], "agreement_of_the_functionals": {"shifts_whose_sign_they_agree_on": 4, "shifts_whose_sign_they_disagree_on": 0, "their_mean_span": "0.12 eV, or 5% of the shifts' mean size"}, "clean_face's_top_atoms'_binding_energies_in_r²SCAN_eV": ["Si bonded to 2 Si and 4 Ti, 0.1 Å deep: 99.04", "Ti bonded to 8 Si, 0.1 Å deep: 453.74", "Ti bonded to 10 Si, 2.2 Å deep: 453.35", "Ti bonded to 10 Si, 2.1 Å deep: 453.68", "Si bonded to 2 Si and 5 Ti, 2.2 Å deep: 99.11"], "structure": {"about": "In Å, with z along the outward normal. The atoms with lines are numbered, and the rest of the species and the slab's nearest atoms follow.", "cell_ang": [[12.547, 0.0, 0.0], [-1.763, 12.492, 0.0], [0.0, 0.0, 20.0]], "atoms": ["In1 0.00 0.00 0.00", "Cl2 -2.24 -1.94 -0.49", "Ti3 -1.91 -1.83 -2.79", "Si4 -0.08 0.18 -2.90", "Cl 3.00 -0.24 -0.48", "Cl -0.68 2.89 -0.45", "Ti 2.67 -0.32 -2.78", "Ti -0.93 2.80 -2.76", "Si -0.48 1.51 -5.02", "Ti 0.37 -1.07 -5.08", "Si -2.35 -0.52 -5.03", "Si -1.04 -4.34 -2.98", "Si -1.41 -3.13 -5.06", "Si 0.89 -2.39 -2.98", "Si 1.85 2.15 -3.01", "Si -2.77 0.81 -2.94", "Si -4.65 -1.11 -3.00", "Si -3.61 -4.17 -3.01", "Ti -4.12 -2.63 -5.00", "Si 2.16 0.97 -5.08", "Si 5.36 -1.05 -3.00"]}, "run_times": ["the ground state of a slab in VASP, in PBEsol and then RPBE and then r²SCAN (100 atoms): 2,437 s on 16 vCPUs (AMD EPYC).", "a core hole of a slab in VASP, in PBEsol and then RPBE and then r²SCAN, 4 runs (100 atoms): 2,628 to 4,240 s each on 16 vCPUs (AMD EPYC, Intel Xeon)."]}